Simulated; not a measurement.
{"formula": "RhPdPt6", "space_group": "P4/mmm", "property": "orbital make-up of the electronic states", "method": {"name": "r²SCAN, with Löwdin's projections of the states", "program": "our DFT code", "known_error": "In our tests on 61 crystals, our DFT code and VASP agreed within 0.05 eV on a centre and 1 point on a share nine times in ten, but another choice of orbitals often changes a share by 10 to 60% of itself, and typically moves a centre by 0.1 eV, or by 0.3 for an early metal's d and 0.7 for a metal's p."}, "notes": ["Our DFT code projects the states on free atoms' orbitals, made orthogonal by Löwdin's method, and our own script averages over energy, so counts and shares are approximate.", "A shell's centre is the mean energy of the middle 80% of its filled states, over all its element's atoms, and its marks are the means around their 10% and 90% points. Its count includes its share of the bonds, so a formally empty shell has one too.", "Energies are from the Fermi level, and states are counted down to −12 eV. A shell may have gaps between its marks, so its centre is a mean and needn't be a level. Weight in a distant band can pull a mark far out, and the centre too.", "Densities of states are of both spins, and are converged to about 5%, except beside narrow peaks and in dips. Those at the Fermi level are averaged over about 0.1 eV, so beside a steep edge they take in its tail.", "The rest of the states lies in shells that aren't named, such as most elements' outer s, or in no orbital, as between the atoms. Most metals' empty p shells aren't projected on, so their neighbours' counts and shares take in part of that weight.", "These states are calculated without spin–orbit coupling, which would split Pt 5d.", "The remaining notes are on the crystal's structure and ground state.", "The magnetic orders were compared without spin–orbit coupling, which is strong on Rh, and can change which is lowest.", "r²SCAN can give a metal moments that are too large, or that the real one lacks, and can choose the wrong order."], "caution": "The crystal's structure or ground state is in some doubt; see the notes after the results.", "values": {"filled_shells": {"Rh 4d": {"electrons_per_atom": 8.1, "centre_eV": -2.81, "lower_mark_eV": -5.9, "upper_mark_eV": -0.5}, "Pd 4d": {"electrons_per_atom": 9.2, "centre_eV": -2.82, "lower_mark_eV": -5.5, "upper_mark_eV": -0.6}, "Pt 5d": {"electrons_per_atom": 8.9, "centre_eV": -3.45, "lower_mark_eV": -6.0, "upper_mark_eV": -0.7}}, "states_at_the_fermi_level_per_eV_per_atom": 1.17, "mean_states_per_eV_per_atom_in_ranges_from_the_fermi_level": {"−1.5 to 0 eV": 1.33, "−0.3 to 0 eV": 1.39, "0 to 0.3 eV": 1.09, "0 to 1.5 eV": 0.63}, "shares_at_the_fermi_level_percent": {"Pt 5d": 70, "Rh 4d": 15, "Pd 4d": 10, "the rest": 5}, "states_at_the_fermi_level_per_eV_per_atom_of_its_element": {"Rh 4d": 1.35, "Pd 4d": 0.93, "Pt 5d": 1.09}}, "structure": {"cell": {"a": 3.922, "c": 7.859}, "sites": [["Rh", "1a", 0, 0, 0], ["Pd", "1b", 0, 0, 0.5], ["Pt", "1c", 0.5, 0.5, 0], ["Pt", "1d", 0.5, 0.5, 0.5], ["Pt", "4i", 0, 0.5, 0.247]], "relaxed_in": "r²SCAN", "starting_structure": "a calculated one from the Alexandria database"}, "ground_state": {"method": "r²SCAN", "program": "our DFT code", "energy_above_hull_meV_per_atom": 0, "magnetic_order": "ferromagnetic"}, "notes_on_the_results": {"notes": ["Within 1.5 eV of the Fermi level the density of states, per eV and atom and averaged over about 0.1 eV, is highest (1.66) at −0.35 eV. Within 1.5 eV of the Fermi level it is lowest (0.27) at +1.20 eV.", "The remaining notes are on the crystal's structure and ground state.", "Spin–orbit coupling takes the ground state's density of states at the Fermi level from 1.17 to 1.43 per eV per atom. So large a change may come from a sharp peak, and is then unreliable."]}, "run_times": {"this_property": ["Our DFT code, r²SCAN single point with density of states (8 atoms, 405 k-points, 2,601-point k-mesh for the density of states, spin-polarised): 31 s on 16 vCPUs (AMD EPYC)."]}}